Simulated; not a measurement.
{"formula": "RbF3", "space_group": "P2_12_12_1", "property": "refractive index and optical absorption", "method": {"name": "r²SCAN by independent particles, moved to HSE06's gap, without excitons, local fields, phonons or spin–orbit coupling", "program": "dft", "known_error": "In our tests on 54 crystals with direct gaps over 1.2 eV, it missed the refractive index measured below the gap by 3% on average, while Abbe numbers were about a quarter too high, and absorption near the edge was often only half the measured."}, "notes": ["The onsets rest on HSE06's gap, which is too narrow in such halides, and leave out excitons, which lower a real edge and so take back part of that error. In our tests on five, that gap lay from 1.5 eV under the measured edge of absorption to 0.3 above it.", "Coordinates of k are in the reciprocal axes of the conventional cell.", "The remaining notes are on the crystal's structure and ground state.", "DFT overbinds the F₃⁻ ion. In our test of the free ion, F⁻ and F₂ bind by 1.03 eV in CCSD(T), but by 1.76 in r²SCAN and 1.24 in HSE06. So a crystal that holds it can seem more stable than it is, by about that difference for each ion. In our tests on three salts of Br₃⁻ and I₃⁻, which are measured from the solid halogens, r²SCAN and HSE06 differed by under 0.1 eV, against 0.6 to 0.7 for those of F₃⁻.", "The gap of a halide in r²SCAN is typically 25 to 35% too narrow, by our tests."], "values": {"refractive_index_at_long_wavelengths": 1.72, "electronic_permittivity": 2.95, "refractive_index_at_589_nm": 1.8, "refractive_index_at_589_nm_by_polarisation": {"along a": 1.89, "along b": 1.95, "along c": 1.53}, "birefringence_at_long_wavelengths": 0.356, "birefringence_at_589_nm": 0.422, "abbe_number": 12, "onset_of_direct_absorption_at_1_per_μm_eV": 4.37, "onset_above_band_gap_eV": 0.03, "onset_of_direct_absorption_at_10_per_μm_eV": 4.47, "direct_absorption_at_589_nm_per_μm": 0, "efficiency_of_an_ideal_solar_cell_0.5_μm_thick_by_direct_absorption_percent": 0.0}, "structure": {"cell": {"a": 4.354, "b": 6.979, "c": 9.505}, "sites": [["Rb", "4a", 0.0773, -0.0115, 0.1277], ["F", "4a", 0.0556, 0.5812, 0.0696], ["F", "4a", 0.0587, 0.2556, 0.804], ["F", "4a", 0.1919, 0.591, 0.6329]], "relaxed_in": "r²SCAN", "starting_structure": "a calculated one from the Materials Project"}, "ground_state": {"method": "r²SCAN", "program": "dft", "energy_above_hull_meV_per_atom": 0, "magnetic_order": "none"}, "notes_on_the_results": {"notes": ["Every transition is moved up by 1.47 eV, which makes the least direct gap 4.34 eV, as in HSE06. That is also its band gap.", "The transition across r²SCAN's least direct gap, at a point near k = (0.31, 0, 0), is weak: its Kane energy 2|p|²/m is 0.01 eV, as a mean over polarisations (0.00 along a, 0.03 along b and 0.00 along c). That is summed over the 2 transitions within about 0.03 eV of the lowest. The first transition at that point whose mean Kane energy is 1 eV or more lies 0.49 eV higher.", "The polarisations' onsets lie close together: their spread, from where one reaches 1 per μm to where all do, is 0.03 eV.", "Up to 11 eV, the mean ε₂, smoothed by 0.1 eV, has peaks of 28 at 4.9 eV and 0.27 at 10.8 eV."]}, "run_times": {"this_property": ["HSE06 single point with band energies (16 atoms, 32 k-points, bands at 2 k-points): 74 s on 16 vCPUs (Intel Xeon).", "r²SCAN single point with independent-particle optics (16 atoms, 60 k-points, 30-point k-mesh for the optics, 118 bands, k·p interpolation between the k-points): 63 s on 4 vCPUs (Intel Xeon).", "r²SCAN single point with independent-particle optics (16 atoms, 60 k-points, 1 k-point for the optics, 28 empty bands): 40 s on 4 vCPUs (Intel Xeon).", "Together these used 27 vCPU-minutes."]}}